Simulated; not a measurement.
{"formula": "ScHf2TiP4", "space_group": "P2/m", "property": "magnetic moments under pressure", "method": {"name": "r²SCAN, from cells of slightly less and more volume with the shape and atoms relaxed, at 0 K", "program": "dft", "known_error": "In our tests of r²SCAN on three strongly magnetic metals, the net moment's fall with pressure was within 12% of the measured one in two of them, but three times too small in YFe₂, and in 29 crystals whose d ln m/d ln V was 1 or more, another meta-GGA found no magnetic order in half, and typically differed by a factor of two in the rest."}, "notes": ["The values leave out spin–orbit coupling."], "caution": "The crystal's structure or ground state is in some doubt; see the notes after the results.", "structure": {"cell": {"a": 6.35, "b": 3.674, "c": 6.363, "beta": 109.39}, "sites": [["Sc", "1a", 0, 0, 0], ["Hf", "1e", 0.5, 0.5, 0], ["Hf", "1g", 0.5, 0, 0.5], ["Ti", "1f", 0, 0.5, 0.5], ["P", "2m", 0.2441, 0, 0.7435], ["P", "2n", 0.2476, 0.5, 0.2539]], "relaxed_in": "r²SCAN", "starting_structure": "a calculated one from the Alexandria database"}, "values": {"log_moment_slope_with_log_volume": 12.6, "hydrostatic_bulk_modulus_GPa": 122}, "ground_state": {"method": "r²SCAN", "program": "dft", "energy_above_hull_meV_per_atom": 61, "magnetic_order": "antiferromagnetic"}, "notes_on_the_results": {"notes": ["With 2% less and more volume (steps of 0.02 in ln V), and the shape and atoms relaxed, in the same magnetic order, the pressure changes by +2.54 and −2.35 GPa, which is a bulk modulus of 122 GPa. Each 1% of volume changes a by 0.35%, b by 0.33% and c by 0.32%, and the angles too.", "The integral of the spin density's size, which is 0.10 μB per atom, changes by −29.42% when squeezed and by +20.82% when stretched, so d ln m/d ln V is 12.56.", "The remaining notes are on the crystal's structure and ground state.", "Only some starts reach its moments, and DFT often gives such a metal moments that the real one lacks, so this one's may not be real."]}, "run_times": {"this_property": ["r²SCAN relaxation in a fixed cell, 8 runs (16 atoms, 300 k-points, spin-polarised): from 44 s (1 step) to 5.0 min (2 steps) on 16 vCPUs, summing to 12 min."]}}